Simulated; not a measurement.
{"formula": "Mg2CrV3O8", "space_group": "R-3", "property": "effective masses", "method": {"name": "r²SCAN+U without spin–orbit coupling or phonons, as the bare bands' conductivity masses, averaged over each edge's carriers at 300 K", "program": "The DFT code and BoltzTraP2 26.3.1"}, "notes": ["A carrier's mass is the harmonic mean over directions.", "The distance to the next band is the least at one k-point, among the states within 0.1 eV of the edge.", "A density-of-states mass is that of one band with both spins which would hold as many carriers.", "The moments are held in their order, which a real crystal may have lost at 300 K. Another order, even of nearly the same energy, can halve or double a heavy mass.", "These masses can depend strongly on the U, and with the same U two codes differed by a quarter in one of our tests. Real carriers in such a crystal may hop as small polarons, which are left out.", "Coordinates of k are in the reciprocal axes of the conventional cell.", "The remaining notes are on the crystal's structure and ground state.", "In our tests on oxides, the gap in r²SCAN with a U missed measured ones by 0.5 eV on average, and was about as often too wide as too narrow.", "r²SCAN+U can choose the wrong magnetic order, or give one to a crystal that really has none.", "With a U, an order of the d orbitals can distort a crystal far more than it really does."], "caution": "Some of these results are doubtful; see the notes after them.", "values": {"electron_mass_mₑ": 10, "electron_masses_by_direction_mₑ": {"in the ab plane": 10, "along c": 11}, "electron_density_of_states_mass_mₑ": 13, "effective_density_of_conduction_states_at_300_K_per_cm3": 1.1e+21, "conduction_bottom_at": "near k = (0.57, −0.14, 0.43)", "distance_to_the_next_conduction_band_of_its_spin_eV": 0.0, "distance_to_the_conduction_bottom_of_the_other_spin_eV": 0.72, "hole_mass_mₑ": 7.2, "hole_masses_by_direction_mₑ": {"in the ab plane": 10, "along c": 4.4}, "hole_density_of_states_mass_mₑ": 8.5, "effective_density_of_valence_states_at_300_K_per_cm3": 6.2e+20, "valence_top_at": "zone-boundary point k = (0, 0, 1.5)", "distance_to_the_next_valence_band_of_its_spin_eV": 0.19, "distance_to_the_valence_top_of_the_other_spin_eV": 1.21}, "structure": {"cell": {"a": 5.946, "c": 14.558}, "sites": [["Mg", "6c", 0, 0, 0.3745], ["Cr", "3a", 0, 0, 0], ["V", "9d", 0.5, 0, 0.5], ["O", "6c", 0, 0, 0.2388], ["O", "18f", 0.0274, 0.5053, 0.7516]], "relaxed_in": "r²SCAN+U (U = 1 eV on Cr and 1 eV on V)", "starting_structure": "a guess, made by putting other elements into another crystal's structure, and relaxing or resizing it with learned potentials"}, "ground_state": {"method": "r²SCAN+U", "program": "dft", "energy_above_hull_meV_per_atom": 2, "magnetic_order": "ferrimagnetic"}, "notes_on_the_results": {"notes": ["HSE06 puts the conduction bottom at zone-boundary point k = (0.5, 0, 0.5), so the electrons' masses may differ from these.", "The gap of these bands, 1.22 eV, is well under HSE06's, 2.77, but HSE06 can overstate the gaps of such compounds, so either may be the nearer.", "The remaining notes are on the crystal's structure and ground state.", "The crystal's structure is within 0.1 Å of space group R-3m.", "The crystal's relaxation began in space group R-3m with 14 atoms in the primitive cell, and didn't keep that symmetry."], "on_the_method": {"known_error": "We have no test on magnets or on bands as narrow as its electrons' and holes', whose masses depend strongly on the functional and the U, and whose real carriers often hop as small polarons."}}, "run_times": {"this_property": ["r²SCAN+U single point with band energies, 5 runs (14 atoms, 7×7×7 k-mesh, spin-polarised): from 9 s (bands at 2 k-points) to 29 s (bands at 302 k-points) on 16 vCPUs (AMD EPYC), summing to 1.7 min.", "BoltzTraP2, band interpolation and Boltzmann transport (14 atoms, 7 bands, 322 irreducible k-points): 7 s on 4 vCPUs (AMD EPYC).", "Together these used 28 vCPU-minutes."]}}